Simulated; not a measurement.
{"formula": "C7H13EuN2O12", "space_group": "P-1", "property": "relaxed structure and formation energy", "method": {"name": "r²SCAN+rVV10", "program": "dft", "known_error": "On molecular and organic crystals with hydrogen in our tests, none with a Hubbard U, it put 14 formation energies 0.1 eV per atom below their measured enthalpies, and made volumes 5% too small, on average. Its competing phases and elements may have used any of our builds. Put on one zero, their energies agreed within 0.13 meV per atom in nine of ten, but about one magnetic run in fifty ended in another state."}, "notes": ["The hull is built from a list of measured and predicted phases of these elements, in the same method. Most of those were relaxed by a learned potential and then loosely by DFT, which in a few left the potential's cell as it was.", "The formation energy leaves out zero-point energy, which matters with so much hydrogen.", "An organic compound can lie far above the hull and still keep, since its bonds change only over high barriers.", "The groups are judged by their atoms' distances, and leave out bonds to metals.", "A label such as N1 counts that element's sites, in the structure's order.", "Our list of phases has no other structure of this formula, so none was compared.", "r²SCAN puts Eu's filled 4f levels too high, which narrows the gap of a compound of divalent Eu or closes it, and its volume can be 5% too small. It also binds trivalent Eu too weakly, by about 0.6 eV for each Eu atom beyond its usual error, in our test against measurement.", "Beside the open 4f shell of trivalent Ce, Eu or Yb, the gap in r²SCAN+rVV10 usually opens at the 4f levels, and was 4 to 8 times too narrow in our tests on five oxides.", "r²SCAN+rVV10 can choose the wrong magnetic order, or give one to a crystal that really has none."], "caution": "Some of these results are doubtful; see the notes after them.", "values": {"formation_energy_eV_per_atom": -1.018, "energy_above_hull_meV_per_atom": 113, "cohesive_energy_eV_per_atom": 4.75, "band_gap_eV": 0.38, "gap_is_direct": true, "least_direct_gap_eV": 0.38, "density_g_per_cm3": 2.47, "volume_Å3_per_atom": 9.03, "magnetic_order": "ferromagnetic", "kind_of_order_is_decided_in_this_method": false, "net_moment_μB_per_formula_unit": 6.0, "covalent_groups_of_non_metals_per_formula_unit": {"C7HN2O6": 1, "H2O": 6}, "dimensions_of_bonding": 1, "is_polar": false, "nearest_neighbours_Å": {"H–O": 0.96, "H–C": 1.08, "C–O": 1.24, "N–C": 1.32, "Eu–O": 2.4}, "neighbours": {"N1 and N2": "2 C at 1.32 to 1.33 Å (120° apart) and 1 Eu at 2.55 to 2.56 Å", "N3 and N4": "2 C at 1.33 to 1.34 Å (118° apart)", "H1, H2, H3, H4, H10, H14, H20, H21 and H24": "1 O at 0.97 to 0.98 Å, facing 1 O at 1.76 to 1.93 Å (O–H···O 145 to 177°)", "H5, H7, H9, H11, H12, H13, H15, H16, H18 and H19": "1 O at 0.98 to 1.00 Å, facing 1 O at 1.66 to 1.75 Å (O–H···O 159 to 179°)", "H6 and H8": "1 C at 1.08 to 1.09 Å", "H17": "1 O at 0.98 Å, facing 1 N at 1.97 Å (O–H···N 165°)", "H22 and H23": "1 O at 0.97 Å, facing 1 N at 2.08 to 2.18 Å (O–H···N 137 to 146°)", "H25": "1 O at 0.96 Å, facing 1 O at 2.19 Å (O–H···O 123°)", "H26": "1 O at 0.96 Å, facing 1 O at 2.33 Å (O–H···O 117°)", "Eu1 and Eu2": "8 O at 2.40 to 2.49 Å and 1 N at 2.55 to 2.56 Å", "C1, C2, C3, C4, C11 and C12": "1 N at 1.32 to 1.34 Å and 2 C at 1.39 to 1.52 Å", "C5, C6, C9, C10, C13 and C14": "2 O at 1.24 to 1.27 Å (125 to 126° apart) and 1 C at 1.50 to 1.52 Å", "C7 and C8": "1 H at 1.08 to 1.09 Å, 1 N at 1.33 Å and 1 C at 1.39 Å (N–C–C 122°)", "O1, O2, O3 and O4": "1 C at 1.25 Å", "O5, O6, O9 and O10": "2 H at 0.97 to 0.99 Å (105 to 107° apart)", "O7, O8, O11, O12, O13, O14, O15 and O16": "1 C at 1.24 to 1.27 Å and 1 Eu at 2.40 to 2.46 Å", "O17, O18, O19, O20, O21, O22, O23 and O24": "2 H at 0.96 to 1.00 Å (104 to 108° apart) and 1 Eu at 2.42 to 2.49 Å"}, "lowest_mixture_of_other_formulas": [{"formula": "NH4HCO3", "space_group": "Pccn", "share_of_atoms": 0.571, "formation_energy_eV_per_atom": -0.965, "structure_is_from": "the Materials Project"}, {"formula": "Eu2(CO3)3", "space_group": "C2", "share_of_atoms": 0.2, "formation_energy_eV_per_atom": -2.217, "structure_is_by_analogy": true}, {"formula": "H2O", "space_group": "R-3", "share_of_atoms": 0.129, "formation_energy_eV_per_atom": -1.067, "structure_is_from": "the Materials Project"}, {"formula": "C", "share_of_atoms": 0.1}], "energy_above_that_mixture_meV_per_atom": 113}, "structure": {"cell": {"a": 9.314, "b": 10.958, "c": 13.433, "alpha": 89.04, "beta": 87.91, "gamma": 67.26}, "sites": [["N", "2i", 0.0965, 0.3509, 0.3708], ["N", "2i", 0.0987, 0.3431, 0.873], ["N", "2i", 0.2202, 0.5711, 0.1138], ["N", "2i", 0.222, 0.5655, 0.6302], ["H", "2i", 0.0712, 0.0235, 0.1183], ["H", "2i", 0.0756, 0.0162, 0.6166], ["H", "2i", 0.107, 0.1523, 0.1159], ["H", "2i", 0.1127, 0.1439, 0.6179], ["H", "2i", 0.177, 0.744, 0.3805], ["H", "2i", 0.1865, 0.7641, 0.6302], ["H", "2i", 0.1884, 0.7316, 0.8762], ["H", "2i", 0.188, 0.7684, 0.112], ["H", "2i", 0.2109, 0.8734, 0.383], ["H", "2i", 0.2233, 0.8601, 0.874], ["H", "2i", 0.3095, 0.9789, 0.1895], ["H", "2i", 0.3116, 0.9657, 0.6874], ["H", "2i", 0.3198, 0.9721, 0.0399], ["H", "2i", 0.3265, 0.9678, 0.5354], ["H", "2i", 0.3763, 0.7037, 0.2874], ["H", "2i", 0.3881, 0.6959, 0.4729], ["H", "2i", 0.3935, 0.5844, 0.7008], ["H", "2i", 0.3978, 0.6757, 0.7878], ["H", "2i", 0.4023, 0.6887, 0.9714], ["H", "2i", 0.4033, 0.9601, 0.2849], ["H", "2i", 0.4062, 0.9492, 0.7821], ["H", "2i", 0.4197, 0.5712, 0.5404], ["H", "2i", 0.4238, 0.5775, 0.0501], ["H", "2i", 0.4413, 0.5657, 0.232], ["H", "2i", 0.4498, 0.9323, 0.9566], ["H", "2i", 0.4646, 0.9241, 0.4569], ["Eu", "2i", 0.3922, 0.2738, 0.3714], ["Eu", "2i", 0.396, 0.2646, 0.8721], ["C", "2i", 0.0079, 0.4792, 0.3716], ["C", "2i", 0.0113, 0.4717, 0.874], ["C", "2i", 0.0308, 0.2632, 0.3715], ["C", "2i", 0.0319, 0.2559, 0.8769], ["C", "2i", 0.0988, 0.5669, 0.3727], ["C", "2i", 0.1036, 0.5581, 0.8679], ["C", "2i", 0.1304, 0.6938, 0.6295], ["C", "2i", 0.1299, 0.6996, 0.1159], ["C", "2i", 0.1411, 0.1209, 0.3726], ["C", "2i", 0.1425, 0.1131, 0.8725], ["C", "2i", 0.1517, 0.4839, 0.1198], ["C", "2i", 0.1548, 0.4772, 0.6284], ["C", "2i", 0.2583, 0.3382, 0.1206], ["C", "2i", 0.26, 0.3316, 0.6232], ["O", "2i", 0.0274, 0.6894, 0.367], ["O", "2i", 0.0328, 0.6811, 0.8672], ["O", "2i", 0.0862, 0.0336, 0.3732], ["O", "2i", 0.0891, 0.025, 0.8712], ["O", "2i", 0.1552, 0.0562, 0.113], ["O", "2i", 0.1602, 0.048, 0.6119], ["O", "2i", 0.2443, 0.5079, 0.3793], ["O", "2i", 0.2497, 0.4985, 0.8633], ["O", "2i", 0.2615, 0.7761, 0.3869], ["O", "2i", 0.274, 0.7631, 0.8787], ["O", "2i", 0.2843, 0.1013, 0.3725], ["O", "2i", 0.285, 0.2822, 0.5379], ["O", "2i", 0.286, 0.0937, 0.8693], ["O", "2i", 0.2867, 0.2785, 0.0394], ["O", "2i", 0.31, 0.2891, 0.203], ["O", "2i", 0.3125, 0.2725, 0.702], ["O", "2i", 0.4064, 0.9057, 0.7197], ["O", "2i", 0.4077, 0.9221, 0.2196], ["O", "2i", 0.4227, 0.9055, 0.0209], ["O", "2i", 0.4302, 0.9007, 0.5202], ["O", "2i", 0.4386, 0.6552, 0.229], ["O", "2i", 0.4615, 0.6369, 0.5213], ["O", "2i", 0.4625, 0.6186, 0.7329], ["O", "2i", 0.4747, 0.633, 0.021]], "relaxed_in": "r²SCAN+rVV10", "before_relaxation": {"source": "a measured one from the Crystallography Open Database", "space_group": "P2_1/m", "cell": {"a": 9.571, "b": 6.751, "c": 11.093, "beta": 113.3}, "sites": [["N", "2e", 0.0964, 0.25, 0.1519], ["N", "2e", 0.7842, 0.25, 0.065], ["H", "2e", 0.2, 0.25, 0.7625], ["H", "2e", 0.2223, 0.25, 0.649], ["H", "2e", 0.8285, 0.25, 0.2522], ["H", "2e", 0.8928, 0.25, 0.628], ["H", "2e", 0.9072, 0.25, 0.5127], ["H", "4f", 0.3737, 0.5926, 0.5172], ["H", "4f", 0.397, 0.0332, 0.8128], ["H", "4f", 0.4263, 0.5912, 0.912], ["H", "4f", 0.4493, 0.0656, 0.5857], ["Eu", "2e", 0.3852, 0.25, 0.2301], ["C", "2e", 0.0092, 0.25, 0.0234], ["C", "2e", 0.0323, 0.25, 0.2376], ["C", "2e", 0.0984, 0.25, 0.9361], ["C", "2e", 0.1434, 0.25, 0.3813], ["C", "2e", 0.7438, 0.25, 0.8351], ["C", "2e", 0.8504, 0.25, 0.9796], ["C", "2e", 0.8732, 0.25, 0.1915], ["O", "2e", 0.0296, 0.25, 0.817], ["O", "2e", 0.0903, 0.25, 0.4666], ["O", "2e", 0.2424, 0.25, 0.9969], ["O", "2e", 0.2688, 0.25, 0.7321], ["O", "2e", 0.2816, 0.25, 0.3988], ["O", "2e", 0.8408, 0.25, 0.5457], ["O", "4f", 0.297, 0.5859, 0.2196], ["O", "4f", 0.4235, 0.552, 0.5951], ["O", "4f", 0.4669, 0.5422, 0.8631]]}}, "measured": ["The calculation began from the structure of COD 7200229 (Wan et al., CrystEngComm, 2009, doi:10.1039/b810964h)."], "notes_on_the_results": {"notes": ["DFT reaches this structure both by itself and after a learned potential has taken the relaxation's first steps. No distortion of lower symmetry was looked for, except any that an order of spins or orbitals brings, so the crystal may be unstable against one.", "The crystal's relaxation began in space group P2_1/m with 70 atoms in the primitive cell, and didn't keep that symmetry.", "The strongest bonds, judged by their lengths, form chains and separate H₂O groups, and the shortest contact between those is H–O at 1.66 Å. Between atoms other than H it is O–O at 2.65 Å.", "The formation energy is relative to N₂ molecules, H₂ molecules, distorted bcc Eu (antiferromagnetic in r²SCAN+rVV10), graphite and O₂ molecules.", "Its Eu has a moment of about 6 μB, which marks it as trivalent, or nearly so. The real trivalent ion has no moment in its ground state, since its orbital moment, which is left out here, cancels its spin. r²SCAN+rVV10 also puts its one empty majority-spin 4f level at or just above the Fermi level, which closes any real gap or makes it far too narrow.", "The magnetic order is undecided, since the lowest states are too close to rank with confidence.", "The band gap is direct, at the zone-boundary point k = (0, 0.5, 0.5). Both edges of the gap belong to the majority spin. The conduction bands are as low at the zone-boundary point k = (0.5, 0.5, 0.5), to within 0.01 eV. Here k is in the reciprocal axes of the conventional cell."]}, "run_times": {"relaxation_and_ground_state": ["The learned potential PET-OMat, first guess at the structure, which DFT may not use (70 atoms): 39 s on 4 vCPUs (AMD EPYC).", "r²SCAN+rVV10 single point, 19 runs (spin-polarised): from 18 s (70 atoms, 18 k-points) to 1.7 min (140 atoms, 20 k-points, light settings) on 16 vCPUs (AMD EPYC), summing to 14 min.", "r²SCAN+rVV10 relaxation, 8 runs (spin-polarised): from 61 s (70 atoms, 72 k-points, 2 steps) to 11 min (140 atoms, 20 k-points, 15 steps) on 16 vCPUs (AMD EPYC), summing to 27 min.", "r²SCAN+rVV10 single point with band energies, 2 runs (140 atoms, 40 k-points, spin-polarised): 5.0 min (bands at 46 k-points) and 5.2 min (bands at 95 k-points) on 16 vCPUs (AMD EPYC).", "Together these used 14 vCPU-hours."]}}